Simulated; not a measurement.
{"formula": "Na2Ru2O7", "space_group": "C2/m", "property": "band gap", "method": {"name": "HSE06, without phonons or spin–orbit coupling", "program": "dft", "known_error": "In our one test on a magnet of a 4d or 5d metal HSE06's gap was about 2 eV wider than the measured one, and in 44 magnetic insulators of 3d metals it missed by 0.7 eV on average."}, "notes": ["Whether the gap is direct is judged in the zone of the magnetic cell, which is twice as large as the crystal's primitive cell and folds its bands.", "An atomic sphere holds only a third to three quarters of a 4d or 5d ion's spin.", "The remaining notes are on the crystal's structure and ground state.", "r²SCAN can choose the wrong magnetic order, or give one to a crystal that really has none."], "caution": "The crystal's structure or ground state is in some doubt; see the notes after the results.", "values": {"band_gap_eV": 2.28, "gap_type": "direct", "least_direct_gap_eV": 2.28, "sizes_of_the_largest_moments_within_atomic_spheres_μB": {"Ru": 0.76, "O": 0.19}}, "structure": {"cell": {"a": 6.292, "b": 9.823, "c": 5.502, "beta": 101.4}, "sites": [["Na", "4g", 0, 0.3185, 0], ["Ru", "4i", 0.2557, 0, 0.3817], ["O", "2c", 0, 0, 0.5], ["O", "4i", 0.4312, 0, 0.6924], ["O", "8j", 0.2134, 0.1496, 0.2109]], "relaxed_in": "r²SCAN", "starting_structure": "a calculated one from the Alexandria database"}, "ground_state": {"method": "r²SCAN", "program": "dft", "energy_above_hull_meV_per_atom": 21, "band_gap_eV": 0.9, "magnetic_order": "antiferromagnetic"}, "notes_on_the_results": {"notes": ["The remaining notes are on the crystal's structure and ground state.", "The ground state leaves out spin–orbit coupling, which is strong on Ru, and can change or remove the moments, and with them the order and any gap."]}, "run_times": {"this_property": ["HSE06 single point with band energies (22 atoms, 24 k-points, bands at 5 k-points, spin-polarised): 59 s on 16 vCPUs (Intel Xeon)."]}}